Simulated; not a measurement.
{"formula": "Zr3Cu5Al6", "space_group": "Pmmn", "property": "electric field gradients and quadrupole couplings", "method": {"name": "r²SCAN", "program": "dft", "known_error": "In our tests on 74 crystals, none a known magnet or with a U, 83 quadrupole couplings lay typically 10% from the measured ones, but small ones can be far off, and in four salts with nearly degenerate d orbitals Fe's Mössbauer splittings were mostly 1.6 to 3 times too large."}, "notes": ["The gradients are for atoms at rest. Vzz is the tensor's principal value of largest size. A coupling is the size of eQVzz/h, for the isotope's tabulated quadrupole moment Q (Stone, IAEA, INDC(NDS)-0833, 2021). A site's number counts its element's sites in the structure's order.", "The gradients are those of the magnetic state, whose order, uneven filling of the orbitals or slight distortion can give a site a gradient or an asymmetry that the structure's symmetry forbids. Where it makes a site's atoms differ, the largest is given. An NQR line leaves out the hyperfine field of that order, which would split it."], "caution": "Some of these results are doubtful; see the notes after them.", "structure": {"origin_choice": 2, "cell": {"a": 4.043, "b": 11.964, "c": 8.973}, "sites": [["Zr", "2a", 0.25, 0.25, 0.2452], ["Zr", "4e", 0.25, 0.5471, 0.2519], ["Cu", "2a", 0.25, 0.25, 0.7317], ["Cu", "4e", 0.25, 0.1271, 0.9655], ["Cu", "4e", 0.25, 0.5982, 0.6285], ["Al", "2b", 0.25, 0.75, 0.0778], ["Al", "2b", 0.25, 0.75, 0.4464], ["Al", "4e", 0.25, 0.0978, 0.5228], ["Al", "4e", 0.25, 0.5787, 0.8989]], "relaxed_in": "r²SCAN", "starting_structure": "a calculated one from the Alexandria database"}, "values": {"sites": {"Zr1": {"Vzz_1e21_V_per_m2": -6.36, "asymmetry": 0.34, "isotope": "91Zr", "quadrupole_coupling_size_MHz": 27.1, "highest_NQR_line_MHz": 7.95}, "Zr2": {"Vzz_1e21_V_per_m2": 4.42, "asymmetry": 0.06, "isotope": "91Zr", "quadrupole_coupling_size_MHz": 18.8, "highest_NQR_line_MHz": 5.64}, "Cu1": {"Vzz_1e21_V_per_m2": -1.77, "asymmetry": 0.39, "Vzz_axis": "along b", "isotope": "63Cu", "quadrupole_coupling_size_MHz": 9.4, "highest_NQR_line_MHz": 4.82}, "Cu2": {"Vzz_1e21_V_per_m2": -3.27, "asymmetry": 0.5, "Vzz_axis": "at 65° to its shortest bond (to Al)", "isotope": "63Cu", "quadrupole_coupling_size_MHz": 17.4, "highest_NQR_line_MHz": 9.06}, "Cu3": {"Vzz_1e21_V_per_m2": 2.24, "asymmetry": 0.81, "Vzz_axis": "along c (towards a neighbouring Al)", "isotope": "63Cu", "quadrupole_coupling_size_MHz": 11.9, "highest_NQR_line_MHz": 6.57}, "Al1": {"Vzz_1e21_V_per_m2": 2.02, "asymmetry": 0.88, "isotope": "27Al", "quadrupole_coupling_size_MHz": 7.16, "highest_NQR_line_MHz": 1.93}, "Al2": {"Vzz_1e21_V_per_m2": -1.47, "asymmetry": 0.98, "isotope": "27Al", "quadrupole_coupling_size_MHz": 5.2, "highest_NQR_line_MHz": 1.38}, "Al3": {"Vzz_1e21_V_per_m2": 1.92, "asymmetry": 0.83, "isotope": "27Al", "quadrupole_coupling_size_MHz": 6.8, "highest_NQR_line_MHz": 1.85}, "Al4": {"Vzz_1e21_V_per_m2": 1.38, "asymmetry": 0.04, "isotope": "27Al", "quadrupole_coupling_size_MHz": 4.9, "highest_NQR_line_MHz": 1.47}}}, "ground_state": {"method": "r²SCAN", "program": "dft", "energy_above_hull_meV_per_atom": 50, "magnetic_order": "ferromagnetic", "kind_of_order_is_decided_in_this_method": false}, "notes_on_the_results": {"notes": ["By Löwdin's projections, Cu1's d orbitals hold 9.70 electrons, and dxy + dx²−y² − (dxz + dyz)/2 − dz² is −0.02, with z along the axis of Vzz; Cu2's d orbitals hold 9.68 electrons, and dxy + dx²−y² − (dxz + dyz)/2 − dz² is −0.01, with z along the axis of Vzz; Cu3's d orbitals hold 9.67 electrons, and dxy + dx²−y² − (dxz + dyz)/2 − dz² is +0.01, with z along the axis of Vzz. These counts move charge from anions to cations, so they compare only between sites with like neighbours, and to about 0.03 electron. A positive imbalance makes Vzz more positive, but uneven p orbitals, which aren't counted, often outweigh it.", "At Zr1, Zr2, Al1, Al2, Al3 and Al4, a coarser mesh of k-points may change the gradient by up to a quarter, or by 0.04 × 10²¹ V/m² where it is small.", "Where the asymmetry is near 1, Vzz's sign and axis say little.", "The remaining notes are on the crystal's structure and ground state.", "The magnetic order is undecided, since the lowest states are too close to rank with confidence. DFT often gives a metal weak moments that the real one lacks, so this one's may not be real."]}, "run_times": {"this_property": ["r²SCAN single point with electric field gradients, 2 runs (28 atoms, spin-polarised): 63 s (216 k-points) and 93 s (120 k-points) on 16 vCPUs.", "r²SCAN single point (28 atoms, 192 k-points, spin-polarised): 2.8 min on 16 vCPUs (Intel Xeon).", "Together these used 87 vCPU-minutes."]}}